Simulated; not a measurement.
{"formula": "Ag3PS4", "space_group": "P-43n", "property": "barrier to an ion's migration", "of": {"ion": "Ag", "charge": 1, "mechanism": "vacancy", "path": "the easiest that leads in all three directions"}, "method": {"name": "r²SCAN in a supercell, on paths from nudged elastic bands in the learned potential PET-MAD", "program": "The DFT code, with UPET 0.3.1 and ASE 3.30 for the paths", "known_error": "For vacancies of singly charged cations in eleven crystals in our tests, plain r²SCAN missed measured barriers by 0.1 eV on average, and at worst by 0.3 eV."}, "notes": ["The barrier is the least energy, above the lowest form of one isolated vacancy, at which the hops that were found join into one network in three directions. The energy to make the vacancy, its binding to other defects, and zero-point motion are left out.", "The supercell has 64 atoms and repeats every 12.0 Å, with the crystal's lattice held. The vacancy is made by removing Ag⁺, against a uniform background charge, so no polaron goes with it.", "The potential's own figures and the size corrections come from structures that the learned potential PET-MAD relaxed and DFT didn't. The potential was trained on r²SCAN, and has no notion of charge.", "Each energy has its own size correction, for the strain between the defect and its periodic copies, which the potential finds in a cell of 256 atoms.", "The search follows a limited number of forms and hops, and can miss a lower path.", "Fixed settings of the search for hops, unless a run says otherwise: BFGS relaxes the defect's forms to 0.015 eV/Å or for 150 steps, whichever comes first. Each hop is first relaxed halfway along, in up to 5 of the roomiest ways past the atoms in between. Only hops that may bear on a barrier, and a few more, get a band, by one of those ways. Another way gets one only if its middle lies below that band's top, so a lower way can be missed. A band starts with 5 to 9 images between its ends, and has springs of 1 eV/Å² and the improved tangent. FIRE moves it to 0.3 eV/Å or for 25 steps, and then, with its top image climbing and looser limits for the others, to 0.04 eV/Å or for 80 steps. A band that passes a resting place is split there. A top image that hasn't settled is then moved on its own, by BFGS. A hop is given up if its ends relax to other places, if over 0.12 eV/Å is left on its top image, or if an atom jumps over 2.2 Å between images. In a larger cell BFGS relaxes each form and saddle to 0.01 eV/Å or for 110 steps, with a saddle kept from moving along its unstable mode, or along its band if none is found. It counts as lost there if its fastest atom's distance to one of its 4 nearest neighbours changes by over 0.3 Å. Any band still running 120 minutes into the search is stopped, and so is any relaxation at 180 minutes.", "Fixed settings of the denser bands in PET-MAD: up to 12 hops that still have no saddle, and may decide the easiest path or the barrier that was asked for, get such bands from two starts, and keep the lower. Those have 7 to 35 images between their ends, whatever number the run has set, and springs of 5 eV/Å². FIRE moves them whole for up to 250 steps, and only then do their top images climb, by BFGS. They are given up 220 minutes into the search, and in this potential the search's other two limits on time are 180 minutes longer than usual.", "Fixed settings of DFT's correction of a hop: it takes up to 10 quasi-Newton steps, which start from the potential's force constants and move no atom over 0.2 Å. They end once the next is predicted to change the energy by under 0.02 eV, or 0.06 after the last that is allowed, and that change is added. A saddle whose first forces reach 0.15 eV/Å (rms) is also tested by a step off it, if any step is left.", "The remaining notes are on the crystal's structure and ground state.", "r²SCAN puts Cu's and Ag's filled d levels too high, so such a compound's gap is typically 0.6 to 1.1 eV too narrow, and can close."], "caution": "Some of these results are doubtful; see the notes after them.", "values": {"barrier_in_all_three_directions_eV": 0.25, "hops_calculated_in_DFT": [{"between": "two Ag sites", "length_Å": 4.24, "direction": "along ⟨211⟩", "saddle_above_the_lowest_form_eV": 0.25}], "neighbours_of_the_moving_ion": {"at_the_limiting_saddle": "3 S at 2.47 to 2.66 Å, 2 more S at 3.05 to 3.43 Å and 3 P at 3.68 to 3.79 Å", "nearest_other_atom_there": "Ag at 2.94 Å", "nearest_S_there_had_they_not_moved": "2.38 to 2.77 Å", "nearest_S_when_it_is_on_its_lattice_site": "4 at 2.62 Å"}, "size_correction_in_the_barrier_eV": 0.01, "by_the_learned_potential_alone": {"barrier_in_all_three_directions_eV": 0.24, "energies_along_the_limiting_hop_without_size_correction_eV": [0.01, 0.09, 0.2, 0.23, 0.22, 0.18, 0.14, 0.06, 0.0], "limiting_hop_bows_by_Å": 0.9}}, "structure": {"cell": {"a": 6.926}, "sites": [["Ag", "6c", 0.25, 0.5, 0], ["P", "2a", 0, 0, 0], ["S", "8e", 0.1718, 0.1718, 0.1718]], "relaxed_in": "r²SCAN", "starting_structure": "a calculated one from the Open Quantum Materials Database"}, "ground_state": {"method": "r²SCAN", "program": "dft", "energy_above_hull_meV_per_atom": 27, "magnetic_order": "none"}, "notes_on_the_results": {"notes": ["In PET-MAD the perfect supercell is slightly unstable: relaxed from small random shifts, its atoms end up to 0.19 Å from their sites, and its energy falls by 0.8 meV per atom, or 0.05 eV in all. The hops are those of the distorted supercell, with one of each kind standing for the rest.", "On the potential's vacancy and saddle, r²SCAN found forces of 0.05 eV/Å (rms). Relaxing them in r²SCAN moved atoms by up to 0.07 Å. That took 1 step for the vacancy and 1 step for the saddle.", "Of 2 candidate hops, the potential has a finished band for each. With no correction for the cell's size, it has the limiting hop's top at 0.23 eV. The lowest hop that this calculation left to the potential is one of 3.46 Å along ⟨100⟩, with its top at 0.15 eV.", "The easiest path, which crosses the crystal along ⟨100⟩, or along a like direction in a separate row, takes 0.16 eV, by a calculation that rests partly on structures which only the potential relaxed.", "In the supercell the potential has 0.15 eV for the saddle that limits its own easiest path, and on the same structures, with no atom moved, a second potential, PET-OMat, has 0.21 eV.", "The remaining notes are on the crystal's structure and ground state.", "The crystal lies 27 meV per atom above another structure of this formula, a measured one (COD 1510028) in space group Pmn2_1."]}, "run_times": {"this_property": ["The learned potential PET-MAD, relaxations and nudged elastic bands for a vacancy's hops, then single points of the smaller cell in PET-OMat (63 atoms, at least 2 paths, minima and saddles relaxed again with 255 atoms): 2.2 min on 16 vCPUs (AMD EPYC).", "The learned potential PET-MAD, finite-difference Hessian to precondition DFT's steps, 2 runs (63 atoms): 34 to 58 s each on 4 vCPUs.", "r²SCAN single point, 4 runs (63 atoms, 1 k-point, charged cell): 21 to 29 s each on 4 vCPUs (AMD EPYC), summing to 98 s.", "Together these used 48 vCPU-minutes."]}}